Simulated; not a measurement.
{"formula": "CsSbF6", "space_group": "R-3", "property": "phonon spectrum", "method": {"name": "harmonic phonons by finite displacements in r²SCAN", "program": "The DFT code for the forces and phonopy 4.13 for the interpolation, with our own scripts for the force constants and sums", "known_error": "In our tests of r²SCAN on insulators without moments, the highest optical frequency at Γ, without any longitudinal shift, was typically 1.3% from the measured one (91 crystals) and the entropy at 298 K 1.2% (62), with nine in ten within about 6 and 4%, but one soft polar mode was 30% too low."}, "notes": ["The force constants are from frozen waves at 6 distinct wavevectors, on a superlattice that is at least 14 Å across.", "The LO–TO splitting is from Born charges and ε∞ found by perturbation theory with r²SCAN.", "The optical frequencies at Γ are without the shift of the longitudinal modes.", "The sums over the modes are given whether or not the crystal survives to each temperature, and leave out anharmonicity and thermal expansion.", "An instability between the calculated wavevectors could be missed, as could a weak one to a uniform strain.", "The Debye temperature is that of a Debye spectrum with the same mean frequency, and can lie far from the usual one, which rests on the sound waves.", "The dispersion's lines are in the reciprocal axes of the conventional cell, and run from Γ up to the wave that doubles the primitive cell. A point with * is interpolated, which is least sure for the lowest branches, and can make a real mode imaginary. At ζ = 0 the longitudinal modes have their shift for that direction.", "Wavevectors q are in the reciprocal axes of the conventional cell.", "The values leave out spin–orbit coupling.", "The remaining notes are on the crystal's structure and ground state.", "The gap of a halide in r²SCAN is typically 25 to 35% too narrow, by our tests."], "values": {"has_imaginary_modes": false, "highest_frequency_cm-1": 674, "optical_frequencies_at_gamma_cm-1": [68, 68, 70, 76, 76, 76, 172, 182, 182, 261, 261, 268, 276, 277, 277, 559, 559, 626, 633, 633, 636], "highest_longitudinal_frequency_at_gamma_cm-1": 674, "frequencies_at_zone_boundary_cm-1": {"q = (0, 1/2, 1)": [21, 39, 46, 56, 59, 69, 72, 74, 76, 170, 177, 185, 261, 264, 275, 278, 288, 288, 558, 571, 627, 629, 647, 650], "q = (1/2, 0, 1/2)": [40, 46, 46, 52, 59, 61, 66, 80, 85, 170, 180, 187, 261, 268, 270, 271, 278, 303, 556, 561, 626, 631, 636, 673], "q = (0, 0, 3/2)": [43, 43, 50, 59, 63, 63, 70, 70, 74, 173, 180, 180, 262, 262, 275, 285, 285, 291, 565, 565, 626, 639, 639, 646]}, "dispersion_cm-1": {"(ζ, 0, 0)": {"ζ = 0": [0, 0, 0, 68, 70, 76, 76, 76, 87, 172, 182, 182, 261, 268, 276, 277, 277, 292, 559, 559, 626, 633, 636, 671], "ζ = 3/8*": [10, 29, 45, 58, 61, 69, 73, 78, 82, 172, 180, 183, 261, 269, 271, 278, 282, 291, 558, 561, 626, 633, 640, 665], "ζ = 3/4*": [23, 39, 42, 54, 62, 67, 71, 75, 77, 172, 179, 182, 262, 263, 276, 281, 284, 290, 560, 563, 627, 634, 645, 653], "ζ = 9/8*": [25, 32, 37, 60, 65, 70, 71, 73, 75, 173, 179, 181, 262, 262, 277, 282, 286, 288, 560, 563, 627, 637, 644, 652], "ζ = 3/2": [21, 39, 46, 56, 59, 69, 72, 74, 76, 170, 177, 185, 261, 264, 275, 278, 288, 288, 558, 571, 627, 629, 647, 650]}, "(ζ, ζ, 0)": {"ζ = 0": [0, 0, 0, 68, 70, 76, 76, 76, 87, 172, 182, 182, 261, 268, 276, 277, 277, 292, 559, 559, 626, 633, 636, 671], "ζ = 1/6*": [8, 21, 36, 61, 66, 71, 75, 76, 85, 172, 180, 182, 261, 270, 272, 277, 282, 291, 557, 561, 626, 633, 639, 668], "ζ = 1/4*": [12, 31, 51, 57, 57, 71, 73, 74, 82, 172, 179, 183, 261, 269, 272, 276, 284, 291, 557, 563, 626, 632, 642, 663], "ζ = 1/3*": [17, 38, 49, 55, 63, 68, 72, 72, 79, 171, 178, 184, 261, 267, 274, 276, 286, 290, 557, 566, 626, 631, 645, 657], "ζ = 1/2": [21, 39, 46, 56, 59, 69, 72, 74, 76, 170, 177, 185, 261, 264, 275, 278, 288, 288, 558, 571, 627, 629, 647, 650]}, "(0, 0, ζ)": {"ζ = 0": [0, 0, 0, 68, 68, 76, 76, 76, 89, 172, 182, 182, 261, 261, 268, 277, 277, 311, 559, 559, 626, 633, 633, 674], "ζ = 3/8*": [17, 17, 40, 67, 67, 74, 77, 77, 78, 172, 182, 182, 261, 261, 268, 278, 278, 307, 558, 558, 626, 636, 636, 670], "ζ = 3/4": [26, 26, 40, 66, 66, 67, 73, 73, 75, 173, 181, 181, 261, 261, 271, 282, 282, 296, 558, 558, 627, 640, 640, 660], "ζ = 9/8*": [29, 35, 35, 64, 64, 69, 70, 70, 74, 173, 180, 180, 262, 262, 278, 284, 284, 287, 563, 563, 627, 640, 640, 650], "ζ = 3/2": [43, 43, 50, 59, 63, 63, 70, 70, 74, 173, 180, 180, 262, 262, 275, 285, 285, 291, 565, 565, 626, 639, 639, 646]}}, "density_of_states": {"bin_width_cm-1": 40, "percent_of_modes": [7, 29, 2, 0, 12, 0, 17, 8, 0, 0, 0, 0, 0, 4, 5, 10, 7]}, "mean_frequency_cm-1": 266, "mean_frequency_by_element_cm-1": {"Cs": 58, "Sb": 241, "F": 305}, "debye_temperature_of_the_mean_frequency_K": 511, "widest_gap_cm-1": 245, "branch_groups": [{"branches": 9, "range_cm-1": [0, 89], "kinetic_energy_percent": {"F": 49, "Cs": 33, "Sb": 18}}, {"branches": 3, "range_cm-1": [170, 187], "kinetic_energy_percent": {"F": 100}}, {"branches": 6, "range_cm-1": [260, 311], "kinetic_energy_percent": {"F": 88, "Sb": 12}}, {"branches": 2, "range_cm-1": [556, 571], "kinetic_energy_percent": {"F": 100}}, {"branches": 4, "range_cm-1": [626, 674], "kinetic_energy_percent": {"F": 83, "Sb": 17}}], "zero_point_energy_meV_per_atom": 49.5, "vibrational_free_energy_meV_per_atom": {"50 K": 48, "100 K": 43, "200 K": 23, "298 K": -5, "600 K": -132, "1000 K": -356}, "vibrational_entropy_J_per_K_mol_atoms": {"50 K": 6.3, "100 K": 13.4, "200 K": 24.0, "298 K": 31.8, "600 K": 47.5, "1000 K": 59.8}, "isochoric_heat_capacity_J_per_K_mol_atoms": {"50 K": 8.0, "100 K": 12.7, "200 K": 18.0, "298 K": 20.8, "600 K": 23.6, "1000 K": 24.4}, "isochoric_specific_heat_at_298_K_J_per_g_K": 0.451, "mean_on_site_force_constant_N_per_m": {"Cs": 30, "Sb": 825, "F": 155}, "rms_displacement_along_one_axis_at_298_K_Å": {"Cs": 0.176, "Sb": 0.158, "F": 0.209}, "rms_displacement_along_one_axis_at_0_K_Å": {"Cs": 0.051, "Sb": 0.044, "F": 0.079}, "rms_displacement_by_axis_at_298_K_Å": {"Cs": {"c": 0.203, "perpendicular to c": 0.161}, "Sb": {"c": 0.194, "perpendicular to c": 0.136}, "F": {"c": 0.242, "perpendicular to c": 0.19}}}, "structure": {"cell": {"a": 7.867, "c": 8.088}, "sites": [["Cs", "3a", 0, 0, 0], ["Sb", "3b", 0, 0, 0.5], ["F", "18f", 0.051, 0.2156, 0.6376]], "relaxed_in": "r²SCAN", "starting_structure": "a measured one from the Crystallography Open Database"}, "ground_state": {"method": "r²SCAN", "program": "dft", "energy_above_hull_meV_per_atom": 0, "magnetic_order": "none"}, "notes_on_the_results": {"notes": ["The zone's boundary is listed only where a wave doubles the cell. The softest mode there has 38% of its kinetic energy on Cs, 33% on Sb and 30% on F, and moves the atoms mostly along c."]}, "run_times": {"this_property": ["r²SCAN single point, 43 runs: from 10 s (8 atoms, 128 k-points) to 37 s (16 atoms, 64 k-points) on 4 vCPUs (AMD EPYC), summing to 19 min.", "r²SCAN single point, 16 runs (32 atoms, 32 k-points): 14 to 20 s each on 16 vCPUs (AMD EPYC), summing to 4.4 min.", "r²SCAN DFPT permittivity and Born charges with their ground state (8 atoms, 81 k-points, further k-points of its own for the field's response): 5 s on 16 vCPUs (AMD EPYC).", "phonopy, phonon spectrum and thermal properties from given force constants (8 atoms): 3 s on 4 vCPUs (AMD EPYC).", "phonopy, phonon density of states from given force constants (8 atoms): 2 s on 4 vCPUs (AMD EPYC).", "phonopy, phonon dispersion from given force constants (8 atoms): 2 s on 4 vCPUs (AMD EPYC).", "Together these used 2.4 vCPU-hours."]}}